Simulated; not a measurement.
{"material": "amorphous SiO₂/largely crystalline HfO₂ with an oxide layer of Tm, at 3.6×10¹⁴ cations/cm²", "family": "thinner and thicker dipole layers between amorphous silica and largely crystalline hafnia", "design": {"dopant": "Tm", "codopant": null, "share": 50, "cations": 4}, "added_cations_1e14_per_cm2": {"Tm": 3.63}, "method": "Learned potentials made this structure. NEP89 quenched the two films, and PET-MAD relaxed them, and then, with every mass set to 25 u, melted the middle of the stack at 5000 K, held it at 3200 K for 4.5 ps, cooled it to 1400 K in 9 ps and then to 100 K, and relaxed it. r²SCAN in our DFT code at 500 eV (PAW, Γ point, dipole correction) then relaxed it for up to 12 steps, towards 0.12 eV/Å. Atoms tagged 0 stayed where the potentials put them, and those tagged 2 moved as one body. The undoped stacks' and crystalline oxides' values were calculated beforehand in our DFT code, with the same PAW files. A threshold shift is the vacuum step of a blank, which is the same stack with a layer of HfO₂, less this stack's. The learned potential is poor for open 4f shells, so it melted Lu in place of Tm, and only the DFT relaxation tells the two apart. There Tm is trivalent, with its 4f electrons held in the core, so their levels are left out of the gap. The blank's layer has as many cations as this one. What HSE06 adds to the blank is taken from a blank with eight. No cell was tested for whether bonds still join the silica to the hafnia.", "check_against_measurements": "At this dose the method failed its check. With La, Al and Y, mean shifts from the blank were 0.165 V off, where predicting no shift gives 0.166, though the three came out in the measured order. From the stack with no layer, which wasn't the check's zero, they were 0.05 V off. The measured values were interpolated or scaled from other doses, and the other elements and quantities are unchecked at this one. No measured shift was compared for Tm.", "limits": "There is no silicon channel, gate metal or fixed charge, and the layer was put at the interface by hand. The potentials have no explicit long-range electrostatics. PET-MAD's energies favour large dipoles more than r²SCAN's do, so it probably exaggerates differences between layers. The slab's free faces can set its gap. The melt's height is fixed by an assumed volume for each oxide, which the added thickness mostly repeats.", "note": "This is one small glass. Its step scatters from glass to glass by 0.6 to 1.2 V, depending on the layer, so only the mean of many is a prediction. A state's shares are as our DFT code divides it among the atoms, and another division would give other shares.", "caution": "Some of these results are doubtful; see the notes after them.", "zero_of_the_shifts": "The blank only adds HfO₂ to HfO₂, which should shift nothing, yet its vacuum step lies 0.21 ± 0.05 V from that of the stack with no layer, for an unknown cause. So the zero of these shifts is unsure by about that much, and those from the blank were mostly more negative than the measured ones. This layer's mean shift is negative from the blank and positive from the stack with no layer, so the calculation doesn't show which way it moves a threshold.", "threshold_shift_of_all_cells_V": {"mean": -0.012, "standard_error": 0.068, "cells": 128, "mean_from_the_stack_with_no_layer": 0.201}, "r2SCAN": {"vacuum_step_hafnia_less_silica_eV": -2.524, "slab_gap_eV": 3.155, "highest_filled_state_shares": {"Si": 0.04, "O": 0.95, "Hf": 0.0, "Tm": 0.01}, "lowest_empty_state_shares": {"Si": 0.0, "O": 0.39, "Hf": 0.61, "Tm": 0.0}, "threshold_shift_V": 0.937, "largest_force_left_eV_per_angstrom": 0.114, "dopants": {"Tm": {"effective_coordination_number": 4.94, "oxygen_bond_angstrom": 2.189, "share_of_its_oxygens_on_Si": 0.57, "share_of_its_oxygens_on_Hf": 0.43}}, "Si_O_Si_bridges": 44, "oxygens_on_one_Si": 8, "O_O_bonds": 0}, "structure_from_the_learned_potentials": {"cell_angstrom": [10.5, 10.5, 28.0], "elements": "Si Si Si Si O Si O O O O O O O O Si O Si O O O O Si Si O Si O Si Si O Si O Si O O Si O O Si Si O Si O O O Si O Si O O O O O O O O Si O O O Si O O O O O O Si O O O Si O O O O Hf Hf Hf O O Hf O Hf O Hf O O Hf O O Hf Hf O O Hf Hf O O Hf Hf O O O O Hf O O Hf O Hf O O Hf O O O O O O O Hf O O O O Hf Hf O O O O O Hf Hf O O O O O O O O Hf Hf O Tm O O O Tm Tm O O Tm", "tags": "1011010101001010100110011001000000101001000111001101111100101101010111101222222221111221111221211111112211122121212122121112112122111222121222221111111111", "positions_angstrom": [[5.546, 9.874, 11.856], [0.029, 0.477, 6.365], [3.907, 1.78, 11.715], [1.381, 0.945, 9.973], [0.359, 4.674, 5.726], [9.034, 1.668, 10.59], [9.82, 3.483, 7.748], [9.416, 10.34, 13.864], [0.684, 6.24, 7.935], [6.987, 10.057, 12.518], [0.181, 1.954, 5.713], [3.672, 9.9, 8.017], [9.877, 7.491, 10.299], [10.15, 7.222, 5.736], [4.442, 3.852, 9.673], [7.643, 7.976, 5.814], [10.284, 6.233, 9.319], [6.54, 6.491, 7.612], [8.519, 3.264, 5.445], [5.335, 10.184, 10.244], [2.723, 8.297, 13.375], [5.299, 6.483, 8.624], [2.772, 0.63, 7.415], [1.468, 4.456, 12.579], [8.123, 9.426, 13.497], [7.267, 3.893, 7.667], [9.726, 9.904, 8.886], [2.052, 5.141, 11.174], [4.418, 3.445, 8.116], [9.18, 8.419, 6.241], [9.658, 9.838, 5.565], [4.358, 3.107, 6.546], [4.987, 6.878, 5.534], [2.139, 1.494, 8.643], [0.174, 5.092, 13.485], [1.559, 10.446, 6.573], [4.972, 8.36, 12.15], [0.732, 6.16, 6.305], [6.57, 6.749, 6.024], [5.182, 7.957, 9.196], [3.713, 6.039, 6.196], [9.44, 8.628, 7.86], [3.912, 6.239, 7.8], [4.812, 2.517, 10.534], [4.261, 9.26, 9.431], [2.943, 6.436, 11.596], [8.556, 4.02, 8.622], [9.779, 0.637, 7.809], [3.684, 2.851, 12.85], [0.479, 9.032, 12.046], [2.232, 6.563, 5.804], [0.155, 1.881, 10.418], [5.35, 5.242, 9.711], [8.571, 8.098, 12.664], [8.355, 2.954, 9.814], [9.991, 7.81, 11.921], [7.074, 5.351, 5.374], [8.817, 5.601, 8.945], [9.342, 3.14, 16.761], [9.993, 3.36, 6.136], [0.704, 5.363, 10.324], [2.513, 1.056, 11.145], [3.708, 4.437, 5.848], [0.74, 9.979, 9.534], [3.584, 1.677, 6.457], [8.656, 1.793, 12.113], [7.146, 3.866, 6.042], [2.966, 4.201, 10.263], [3.09, 8.804, 10.5], [8.721, 0.118, 9.98], [3.38, 7.986, 11.911], [5.812, 2.971, 5.812], [7.722, 3.03, 18.801], [0.712, 6.734, 22.573], [7.715, 6.734, 22.566], [4.214, 0.115, 21.096], [5.964, 2.78, 22.196], [7.714, 0.117, 21.097], [5.964, 4.25, 20.804], [9.466, 6.779, 20.611], [9.463, 2.779, 22.203], [5.821, 0.427, 16.914], [4.331, 9.553, 17.49], [6.021, 5.643, 16.981], [0.517, 9.622, 17.156], [5.965, 6.778, 20.61], [9.465, 4.25, 20.812], [4.289, 4.401, 16.956], [2.473, 0.089, 17.108], [4.223, 5.585, 18.868], [7.635, 9.808, 16.843], [7.715, 5.365, 21.093], [7.71, 3.927, 22.624], [0.708, 5.581, 18.955], [0.714, 5.367, 21.099], [7.718, 4.368, 17.326], [4.141, 2.87, 18.463], [9.076, 8.538, 17.547], [0.675, 4.365, 17.144], [2.425, 1.729, 18.373], [0.698, 2.906, 18.577], [0.977, 5.139, 14.948], [2.461, 1.531, 20.614], [2.463, 9.503, 20.812], [9.43, 1.758, 18.428], [0.606, 0.406, 18.912], [3.799, 4.938, 15.117], [0.712, 0.117, 21.099], [5.966, 1.527, 20.613], [5.838, 6.879, 18.55], [2.46, 6.781, 20.615], [0.05, 6.544, 12.817], [4.214, 5.366, 21.095], [3.362, 7.936, 16.703], [4.216, 6.732, 22.569], [4.608, 0.527, 12.498], [9.463, 9.502, 20.807], [4.215, 3.925, 22.622], [4.24, 0.423, 18.995], [5.965, 9.499, 20.806], [5.94, 1.812, 18.434], [7.705, 0.442, 18.819], [7.723, 5.887, 18.922], [0.713, 1.485, 22.574], [9.46, 5.626, 17.014], [9.628, 6.903, 18.526], [2.464, 2.779, 22.199], [6.079, 3.181, 16.84], [7.712, 9.176, 22.624], [0.711, 9.177, 22.624], [4.199, 8.193, 19.018], [0.899, 8.099, 18.439], [2.587, 6.987, 18.514], [2.463, 8.03, 22.2], [4.215, 9.174, 22.623], [0.714, 3.927, 22.626], [9.458, 0.466, 16.787], [7.714, 1.484, 22.573], [6.23, 8.497, 17.504], [4.213, 1.483, 22.568], [2.464, 4.252, 20.81], [9.463, 1.53, 20.617], [5.964, 8.028, 22.196], [9.463, 8.028, 22.196], [2.348, 3.044, 16.625], [2.496, 6.874, 15.077], [7.463, 9.223, 14.979], [9.455, 4.126, 13.663], [2.343, 5.621, 17.077], [2.429, 3.306, 14.333], [1.131, 9.958, 13.724], [1.04, 1.624, 14.092], [0.96, 8.702, 15.472], [9.495, 2.021, 13.948]]}, "structure_after_r2SCAN": {"cell_angstrom": [10.5, 10.5, 28.0], "elements": "Si Si Si Si O Si O O O O O O O O Si O Si O O O O Si Si O Si O Si Si O Si O Si O O Si O O Si Si O Si O O O Si O Si O O O O O O O O Si O O O Si O O O O O O Si O O O Si O O O O Hf Hf Hf O O Hf O Hf O Hf O O Hf O O Hf Hf O O Hf Hf O O Hf Hf O O O O Hf O O Hf O Hf O O Hf O O O O O O O Hf O O O O Hf Hf O O O O O Hf Hf O O O O O O O O Hf Hf O Tm O O O Tm Tm O O Tm", "tags": "1011010101001010100110011001000000101001000111001101111100101101010111101222222221111221111221211111112211122121212122121112112122111222121222221111111111", "positions_angstrom": [[5.576, 9.933, 11.744], [0.029, 0.477, 6.365], [3.876, 1.786, 11.72], [1.366, 0.935, 9.957], [0.359, 4.674, 5.726], [9.024, 1.683, 10.603], [9.82, 3.483, 7.748], [9.427, 10.512, 13.743], [0.684, 6.24, 7.935], [7.05, 10.169, 12.276], [0.181, 1.954, 5.713], [3.672, 9.9, 8.017], [9.808, 7.573, 10.237], [10.15, 7.222, 5.736], [4.422, 3.884, 9.659], [7.643, 7.976, 5.814], [10.252, 6.296, 9.285], [6.54, 6.491, 7.612], [8.519, 3.264, 5.445], [5.332, 10.246, 10.151], [2.704, 8.59, 13.204], [5.299, 6.483, 8.624], [2.772, 0.63, 7.415], [1.422, 4.579, 12.507], [8.133, 9.62, 13.348], [7.267, 3.893, 7.667], [9.726, 9.904, 8.886], [2.056, 5.262, 11.125], [4.418, 3.445, 8.116], [9.18, 8.419, 6.241], [9.658, 9.838, 5.565], [4.358, 3.107, 6.546], [4.987, 6.878, 5.534], [2.139, 1.494, 8.643], [0.08, 5.241, 13.322], [1.559, 10.446, 6.573], [5.007, 8.421, 12.069], [0.732, 6.16, 6.305], [6.57, 6.749, 6.024], [5.203, 7.957, 9.202], [3.713, 6.039, 6.196], [9.44, 8.628, 7.86], [3.912, 6.239, 7.8], [4.742, 2.553, 10.55], [4.289, 9.268, 9.377], [2.952, 6.532, 11.625], [8.556, 4.02, 8.622], [9.779, 0.637, 7.809], [3.627, 2.8, 12.901], [0.41, 9.198, 11.906], [2.232, 6.563, 5.804], [0.154, 1.868, 10.445], [5.358, 5.248, 9.715], [8.575, 8.216, 12.652], [8.356, 2.956, 9.809], [9.956, 7.955, 11.835], [7.074, 5.351, 5.374], [8.817, 5.601, 8.945], [9.141, 3.652, 16.479], [9.993, 3.36, 6.136], [0.698, 5.496, 10.317], [2.46, 1.032, 11.198], [3.708, 4.437, 5.848], [0.756, 9.978, 9.487], [3.584, 1.677, 6.457], [8.62, 1.876, 12.115], [7.146, 3.866, 6.042], [2.956, 4.294, 10.238], [3.091, 8.85, 10.417], [8.737, 0.124, 9.993], [3.409, 8.095, 11.83], [5.812, 2.971, 5.812], [7.521, 3.572, 18.505], [0.499, 7.293, 22.266], [7.502, 7.293, 22.259], [4.002, 0.674, 20.788], [5.751, 3.339, 21.889], [7.501, 0.676, 20.79], [5.751, 4.809, 20.496], [9.253, 7.338, 20.303], [9.25, 3.338, 21.896], [5.621, 0.943, 16.594], [4.13, 10.049, 17.176], [5.806, 6.155, 16.7], [0.303, 10.135, 16.791], [5.752, 7.337, 20.303], [9.252, 4.81, 20.505], [4.095, 4.898, 16.73], [2.28, 0.56, 16.828], [4.012, 6.123, 18.598], [7.426, 10.32, 16.564], [7.502, 5.924, 20.786], [7.497, 4.486, 22.316], [0.492, 6.131, 18.67], [0.501, 5.926, 20.792], [7.51, 4.901, 17.029], [3.963, 3.386, 18.228], [8.902, 9.106, 17.276], [0.466, 4.863, 16.898], [2.228, 2.211, 18.099], [0.476, 3.409, 18.328], [0.792, 5.343, 14.815], [2.248, 2.09, 20.306], [2.25, 10.062, 20.505], [9.22, 2.282, 18.121], [0.375, 0.911, 18.578], [3.602, 5.306, 14.877], [0.499, 0.676, 20.792], [5.753, 2.086, 20.306], [5.62, 7.406, 18.245], [2.247, 7.34, 20.308], [0.1, 6.734, 12.736], [4.001, 5.925, 20.787], [3.276, 8.344, 16.409], [4.003, 7.291, 22.262], [4.634, 0.542, 12.451], [9.25, 10.061, 20.5], [4.002, 4.484, 22.314], [4.045, 0.942, 18.684], [5.752, 10.058, 20.499], [5.737, 2.328, 18.125], [7.507, 0.973, 18.526], [7.514, 6.429, 18.616], [0.5, 2.044, 22.267], [9.263, 6.154, 16.727], [9.428, 7.446, 18.217], [2.251, 3.338, 21.892], [5.88, 3.687, 16.553], [7.5, 9.735, 22.316], [0.498, 9.736, 22.317], [3.975, 8.744, 18.739], [0.707, 8.63, 18.088], [2.386, 7.526, 18.21], [2.25, 8.589, 21.893], [4.002, 9.733, 22.316], [0.501, 4.486, 22.319], [9.212, 1.031, 16.402], [7.501, 2.043, 22.266], [6.051, 9.038, 17.275], [4.0, 2.042, 22.261], [2.251, 4.811, 20.503], [9.25, 2.089, 20.309], [5.751, 8.587, 21.889], [9.25, 8.587, 21.889], [2.181, 3.499, 16.464], [2.289, 7.206, 14.83], [7.332, 9.557, 14.776], [9.338, 4.306, 13.416], [2.147, 6.096, 16.828], [2.324, 3.525, 14.237], [1.139, 10.305, 13.431], [0.881, 1.901, 14.12], [0.896, 9.088, 15.24], [9.318, 2.228, 14.021]]}, "notes_on_the_results": {"known_limit": "Where our DFT code holds a lanthanide's 4f shell in the core, it uses pslibrary's PAW files with an added f projector. That projector was set by agreement with VASP, so a repeat in VASP isn't wholly independent. "}, "run_times": ["melt and quench of 2 cells with the learned potential PET-MAD, 64 runs (154 atoms): 1,906 to 5,126 s each on 4 vCPUs (AMD EPYC, Intel Xeon).", "r²SCAN relaxation in our DFT code, 128 runs (154 atoms): 114 to 823 s each on 16 vCPUs (AMD EPYC, Intel Xeon).", "HSE06 single point in our DFT code, 4 runs (154 atoms): 477 to 564 s each on 16 vCPUs (AMD EPYC)."]}